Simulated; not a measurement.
{"formula": "SrCa4La", "space_group": "P4/mmm", "property": "optical response and colour of a metal", "method": {"name": "r²SCAN", "program": "dft", "known_error": "In our tests on 21 metals, its reflectance near 633 nm missed the measured one by 4 percentage points in the median, but by 19 to 28 in copper, TiN and AuAl₂, and in an earlier test by 38 in VN."}, "notes": ["The spectrum is that of independent particles, without local fields or spin–orbit coupling. The free electrons' damping isn't calculated, but taken as 0.1 eV. The transitions between bands are smeared by 0.1 eV, and their lifetimes, which would smooth peaks and dips, are left out.", "A reflectance is a flat surface's at normal incidence, and the colour is that of its mirror reflection in daylight. They and ε are means over polarisations. The film is free-standing and has that mean ε, and the sunlight is AM1.5G. The sphere is far smaller than the wavelength, and a value for a range is a mean over photon energy.", "These are the figures of the magnetic order that is given, and can change much with that order. The plasma energy and colour can be far off if the moments are false. r²SCAN misplaces the f levels of La, so the transitions from or to them are unreliable.", "The lowest plasmon is taken as the first energy at which ε₁ rises through zero with an ε₂ under 2, or under 5 if that zero is sharp. The strongest peak of energy loss can lie far higher.", "The remaining notes are on the crystal's structure and ground state.", "r²SCAN can give a metal moments that are too large, or that the real one lacks, and can choose the wrong order."], "structure": {"cell": {"a": 4.053, "c": 16.334}, "sites": [["Sr", "1a", 0, 0, 0], ["Ca", "2g", 0, 0, 0.345], ["Ca", "2h", 0.5, 0.5, 0.183], ["La", "1d", 0.5, 0.5, 0.5]], "relaxed_in": "r²SCAN", "starting_structure": "a calculated one from the Alexandria database"}, "values": {"unscreened_plasma_energy_of_free_electrons_eV": 2.36, "least_unscreened_plasma_energy_over_polarisations_eV": 1.54, "polarisation_of_plasmon_and_onset": "across c", "lowest_plasmon_eV": 4.24, "interband_onset_eV": null, "width_of_clear_window_above_plasmon_eV": 0.0, "reflectance_percent": {"450 nm": 58, "550 nm": 68, "633 nm": 68, "650 nm": 69}, "permittivity_at_633_nm": {"ε1": -8.5, "ε2": 7.2}, "interband_ε2": {"0.5 eV": 82, "0.75 eV": 46, "1 eV": 26, "1.25 eV": 19, "1.5 eV": 13, "2 eV": 6.9, "3 eV": 2.9, "5 eV": 2.2}, "plasmonic_quality_−ε1/ε2_at_633_nm": 1.2, "colour_CIELAB": {"L*": 86, "a*": -3, "b*": 8, "C*": 9}, "sunlight_absorbed_by_an_opaque_piece_percent": 33, "daylight_through_a_10_nm_film_percent": 54, "width_of_hyperbolic_range_eV": 0.0, "absorption_of_a_small_sphere_in_water_um2_per_um3": {"400 to 700 nm": 60, "700 to 1350 nm": 6.7}, "mean_interband_ε2_from_800_to_2500_nm": 33}, "ground_state": {"method": "r²SCAN", "program": "dft", "energy_above_hull_meV_per_atom": 44, "magnetic_order": "ferromagnetic"}, "notes_on_the_results": {"notes": ["The free electrons' plasma energy is 2.36 eV (2.7 across c and 1.5 along c). The plasmon is given for light polarised across c, where the crystal conducts best. With the transitions between bands, the lowest plasmon lies at 4.24 eV, where that polarisation's ε₁ rises through zero and ε₂, with the free electrons' part, is 1.5. By axis, the lowest plasmons are: 4.24 eV across c and 4.79 eV along c.", "Up to 8 eV, the mean ε₂ of the transitions between bands has a local peak of 3.2 at 5.9 eV. For light polarised across c, the ε₂ of the transitions between bands is already over 1 at 0.3 eV, the lowest energy that is looked at, so no onset is given. It is over 1 at the plasmon, so no clear window, in which it would stay under 1, opens there.", "At 633 nm, depending on the polarisation, it reflects 67% across c and 70% along c, a contrast of 3 points.", "Between 0.5 and 5 eV, a small sphere of it in water absorbs with its most prominent peak at 3.64 eV, where its cross-section for each volume is 108 μm² per μm³ and ε is −1.9 + 2.1i for the polarisation that absorbs most. The sphere's plasmon needs ε₁ near −3.5 and a small ε₂.", "From 4.25 eV to 4.79 eV, ε₁ is negative for one polarisation and positive for another, and that is the widest of several such stretches. But to count as hyperbolic it has to be larger in size than ε₂ in both, and no such range is 0.05 eV wide. Within that stretch it comes nearest at 4.37 eV, where ε is 0.19 + 1.8i across c and −0.21 + 1.9i along c."]}, "run_times": {"this_property": ["r²SCAN single point with independent-particle optics (6 atoms, 512 k-points, 128-point k-mesh for the optics, 139 bands, k·p interpolation between the k-points, spin-polarised): 2.8 min on 4 vCPUs (AMD EPYC)."]}}